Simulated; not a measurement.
{"formula": "AcPuO5H", "space_group": "C2/c", "property": "relaxed structure and formation energy", "method": {"name": "r²SCAN", "program": "dft", "known_error": "On compounds of Pa to Cm in our tests, with or without rVV10, it missed over 50 measured formation enthalpies by 0.07 to 0.08 eV per atom and 147 volumes by 2.2% on average."}, "notes": ["A learned potential took the relaxation's first steps, and DFT finished it. No distortion of lower symmetry was looked for, except any that an order of spins or orbitals brings, so the crystal may be unstable against one.", "The values with spin–orbit coupling rest on a further run, with no atom moved and the spins started along c. All the others leave it out. With Pa to Cm we haven't tested the coupling's effect on the formation energy against measurement, and it can differ much between functionals and between programs.", "The hull is built from a list of measured and predicted phases of these elements, in the same method. Most of those were relaxed by a learned potential and then loosely by DFT, which in a few left the potential's cell as it was.", "In our tests the cohesive energies of Th to Cm missed by up to 1 eV per atom.", "The density takes Pu's mass number as 244.", "A label such as O1 counts that element's sites, in the structure's order.", "Our list of phases has no other structure of this formula, so none was compared.", "A partly filled 5f shell has several states in r²SCAN, and a calculation can end in one that is up to 0.1 eV per atom above the lowest, with another gap and another ranking of the magnetic orders.", "The moments on plutonium are the spins alone, without the orbital moment, which opposes the spin and is usually as large or larger. The real moments on plutonium, and their order, may be quite different, or they may vanish.", "Actinium and plutonium have no stable isotopes, so this crystal is radioactive.", "Its gap is called direct or indirect in the zone of the magnetic cell, which is twice as large as the crystal's primitive cell and folds its bands. r²SCAN puts the filled 5f levels of plutonium too high and the empty ones too low, so the real gap may be much wider than r²SCAN's, as it was by 1.5 to 2 eV in our tests of three dioxides.", "With spin–orbit coupling a gap in r²SCAN is usually too narrow, so it needn't be nearer the real one than the gap without.", "r²SCAN can choose the wrong magnetic order, or give one to a crystal that really has none."], "caution": "Some of these results are doubtful; see the notes after them.", "structure": {"cell": {"a": 6.516, "b": 9.391, "c": 7.56, "beta": 98.55}, "sites": [["Ac", "4e", 0, 0.3728, 0.25], ["Pu", "4a", 0, 0, 0], ["O", "4e", 0, 0.1132, 0.25], ["O", "8f", 0.112, 0.1836, 0.6366], ["O", "8f", 0.209, 0.4534, 0.993], ["H", "4e", 0, 0.8015, 0.25]], "relaxed_in": "r²SCAN", "before_relaxation": {"source": "a calculated one from the Alexandria database", "space_group": "C2/c", "cell": {"a": 6.56, "b": 9.519, "c": 7.542, "beta": 98.88}, "sites": [["Ac", "4e", 0, 0.3733, 0.25], ["Pu", "4a", 0, 0, 0], ["O", "4e", 0, 0.1132, 0.25], ["O", "8f", 0.1112, 0.1821, 0.6364], ["O", "8f", 0.2061, 0.4539, 0.9939], ["H", "4e", 0, 0.8009, 0.25]]}}, "values": {"formation_energy_eV_per_atom": -2.703, "energy_above_hull_meV_per_atom": 69, "cohesive_energy_eV_per_atom": 5.62, "band_gap_eV": 0.94, "gap_is_direct": true, "least_direct_gap_eV": 0.94, "density_g_per_cm3": 8.02, "volume_Å3_per_atom": 14.3, "magnetic_order": "antiferromagnetic", "kind_of_order_is_decided_in_this_method": false, "net_moment_μB_per_formula_unit": 0.0, "formation_energy_with_spin_orbit_eV_per_atom": -2.763, "band_gap_with_spin_orbit_eV": 0.84, "dimensions_of_bonding": 3, "is_polar": false, "nearest_neighbours_Å": {"O–H": 1.21, "Pu–O": 1.94, "Ac–O": 2.44}, "neighbours": {"Ac": "7 O at 2.44 to 2.67 Å [2 more O at 3.41 Å]", "Pu": "6 O (2 at 1.94, 2 at 2.08 and 2 at 2.17 Å) [PuO₆ octahedron, uneven bonds, angles 85 to 95°]", "O1": "2 Pu at 2.17 Å (121° apart) and 1 Ac at 2.44 Å", "O2": "1 H at 1.21 Å, 1 Pu at 2.08 Å and 1 Ac at 2.60 Å", "O3": "1 Pu at 1.94 Å and 2 Ac at 2.64 and 2.67 Å", "H": "2 O at 1.21 Å (167° apart)"}, "shortest_distances_of_other_pairs_Å": {"Ac–Pu": 3.71, "Pu–Pu": 3.78}, "lowest_mixture_of_other_formulas": [{"formula": "AcPuO4", "space_group": "C2/c", "share_of_atoms": 0.5, "formation_energy_eV_per_atom": -3.421, "structure_is_from": "our own calculations"}, {"formula": "Ac(OH)3", "space_group": "P6_3/m", "share_of_atoms": 0.292, "formation_energy_eV_per_atom": -2.093, "structure_is_by_analogy": true}, {"formula": "PuO2", "space_group": "Fm-3m", "share_of_atoms": 0.125, "formation_energy_eV_per_atom": -3.581, "structure_is_from": "the Materials Project"}, {"formula": "O2", "space_group": "C2/m", "share_of_atoms": 0.083, "formation_energy_eV_per_atom": -0.028, "structure_is_from": "the Materials Project"}], "energy_above_that_mixture_meV_per_atom": 69}, "notes_on_the_results": {"notes": ["Through its 7 O, Ac shares edges with 2 Ac and 2 Pu, and corners with 4 Pu. Through its 6 O, Pu shares edges with 2 Ac, and corners with 4 Ac and 2 Pu (Pu–O–Pu 121°).", "The formation energy is relative to fcc Ac, distorted δ-Pu (not its usual form, antiferromagnetic in r²SCAN, unlike the real metal), O₂ molecules and H₂ molecules.", "The magnetic order is undecided, since the lowest states are too close to rank with confidence.", "Its band edges weren't searched for again with spin–orbit coupling, so its gap with that may be too wide."]}, "run_times": {"relaxation_and_ground_state": ["The learned potential PET-OMat, first guess at the structure, which DFT may not use (16 atoms): 11 s on 4 vCPUs (Intel Xeon).", "r²SCAN single point, 2 runs (16 atoms): 22 s (84 k-points, light settings) and 46 s (45 k-points, spin-polarised) on 4 vCPUs (Intel Xeon).", "r²SCAN single point, 30 runs (spin-polarised): from 8 s (16 atoms, 84 k-points, light settings) to 4.5 min (64 atoms, 24 k-points, light settings) on 16 vCPUs, summing to 33 min.", "r²SCAN relaxation (16 atoms, 84 k-points, spin-polarised, 10 steps): 69 s on 16 vCPUs (AMD EPYC).", "r²SCAN single point with band energies, 3 runs (32 atoms, spin-polarised): from 56 s (30 k-points, bands at 12 k-points) to 4.2 min (96 k-points, bands at 132 k-points) on 16 vCPUs, summing to 6.2 min.", "r²SCAN+SOC single point with band energies (32 atoms, 30 k-points, bands at 12 k-points): 5.6 min on 16 vCPUs (AMD EPYC).", "Together these used 12 vCPU-hours."]}}